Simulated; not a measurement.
{"formula": "Pb3SbBr3", "space_group": "P2_1/m", "property": "electric field gradients and quadrupole couplings", "method": {"name": "r²SCAN+rVV10", "program": "dft", "known_error": "In our tests on 74 crystals, 83 quadrupole couplings of various elements lay typically 10% from the measured ones, and within 25% four times in five, though small ones can be far off."}, "notes": ["The gradients are for atoms at rest. Vzz is the tensor's principal value of largest size. A coupling is the size of eQVzz/h, for the isotope's tabulated quadrupole moment Q (Stone, IAEA, INDC(NDS)-0833, 2021). A site's number counts its element's sites in the structure's order.", "Spin–orbit coupling is left out, which can move the gradients at and beside Pb and Sb. In our tests it moved some heavy elements' by next to nothing, and Bi's in Bi₂Se₃ by over half.", "We haven't compared a gradient at Pb1, Pb2 and Pb3 with measurement, so the known error doesn't cover it.", "The remaining notes are on the crystal's structure and ground state.", "The ground state's two gaps alone don't show whether spin–orbit coupling has inverted the bands.", "Without spin–orbit coupling, the gap in r²SCAN+rVV10 of a compound of Pb, Bi or Po can be far wider than the real one, as it is in PbTe and Bi₂Te₃.", "With spin–orbit coupling a gap in r²SCAN+rVV10 is usually too narrow, unless the bands are inverted, so it needn't be nearer the real one than the gap without."], "caution": "The crystal's structure or ground state is in some doubt; see the notes after the results.", "values": {"sites": {"Pb1": {"Vzz_1e21_V_per_m2": 11.7, "asymmetry": 0.33}, "Pb2": {"Vzz_1e21_V_per_m2": -41.2, "asymmetry": 0.13}, "Pb3": {"Vzz_1e21_V_per_m2": 35.0, "asymmetry": 0.22}, "Sb": {"Vzz_1e21_V_per_m2": -3.96, "asymmetry": 0.41, "isotope": "121Sb", "quadrupole_coupling_size_MHz": 51.9, "highest_NQR_line_MHz": 15.1}, "Br1": {"Vzz_1e21_V_per_m2": -5.38, "asymmetry": 0.11, "Vzz_axis": "towards a neighbouring Pb", "isotope": "79Br", "quadrupole_coupling_size_MHz": 40.1, "highest_NQR_line_MHz": 20.1}, "Br2": {"Vzz_1e21_V_per_m2": 2.08, "asymmetry": 0.7, "Vzz_axis": "at 13° to its shortest bond (to Pb)", "isotope": "79Br", "quadrupole_coupling_size_MHz": 15.5, "highest_NQR_line_MHz": 8.38}, "Br3": {"Vzz_1e21_V_per_m2": -2.42, "asymmetry": 0.18, "Vzz_axis": "at 22° to its shortest bond (to Pb)", "isotope": "79Br", "quadrupole_coupling_size_MHz": 18.0, "highest_NQR_line_MHz": 9.07}}}, "structure": {"cell": {"a": 8.814, "b": 4.565, "c": 12.359, "beta": 100.67}, "sites": [["Pb", "2e", 0.0798, 0.25, 0.381], ["Pb", "2e", 0.217, 0.25, 0.8963], ["Pb", "2e", 0.6013, 0.25, 0.3692], ["Sb", "2e", 0.1627, 0.25, 0.6409], ["Br", "2e", 0.0174, 0.25, 0.1217], ["Br", "2e", 0.5454, 0.25, 0.1225], ["Br", "2e", 0.6613, 0.25, 0.6269]], "relaxed_in": "r²SCAN+rVV10", "starting_structure": "a calculated one from the Alexandria database"}, "ground_state": {"method": "r²SCAN+rVV10", "program": "dft", "energy_above_hull_meV_per_atom": 29, "magnetic_order": "none"}, "notes_on_the_results": {"notes": ["By Löwdin's projections, Br1's p orbital along the axis of Vzz holds 1.82 electrons, and the two across it 1.79 each on average; Br2's p orbital along the axis of Vzz holds 1.77 electrons, and the two across it 1.81 each on average; Br3's p orbital along the axis of Vzz holds 1.82 electrons, and the two across it 1.78 each on average. These counts move charge from anions to cations, so they compare only between sites with like neighbours, and to about 0.03 electron. In our tests an imbalance of under 0.2 electron followed the gradient poorly.", "The remaining notes are on the crystal's structure and ground state.", "The crystal's relaxation moved far from the starting structure."]}, "run_times": {"this_property": ["r²SCAN+rVV10 single point with electric field gradients (14 atoms, 80 k-points): 7 s on 16 vCPUs (AMD EPYC).", "r²SCAN+rVV10 single point (14 atoms, 80 k-points): 8 s on 16 vCPUs (AMD EPYC).", "Together these used 4.0 vCPU-minutes."]}}